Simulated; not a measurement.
{"formula": "ErCo(CN)6", "space_group": "P6_3/mmc", "property": "orbital make-up of the electronic states", "method": {"name": "r²SCAN, with Löwdin's projections of the states", "program": "our DFT code", "known_error": "In our tests on 61 crystals, our DFT code and VASP agreed within 0.05 eV on a centre and 1 point on a share nine times in ten, but another choice of orbitals often changes a share by 10 to 60% of itself, and typically moves a centre by 0.1 eV, or by 0.3 for an early metal's d and 0.7 for a metal's p."}, "notes": ["Our DFT code projects the states on free atoms' orbitals, made orthogonal by Löwdin's method, and our own script averages over energy, so counts and shares are approximate.", "A shell's centre is the mean energy of the middle 80% of its filled states, over all its element's atoms, and its marks are the means around their 10% and 90% points. Its count includes its share of the bonds, so a formally empty shell has one too.", "What a shell has below the lowest energy that is counted, as in the 2s bands of N, O and F, is left out, so its count can be short.", "Energies are from the valence-band top, and states are counted down to −12 eV. A shell may have gaps between its marks, so its centre is a mean and needn't be a level. Weight in a distant band can pull a mark far out, and the centre too.", "The shares of the highest filled and the lowest empty state are means over any states that are degenerate with them. Those within 0.3 eV can differ, since a flatter band nearby can outweigh that state.", "The rest of the states lies in shells that aren't named, such as most elements' outer s, or in no orbital, as between the atoms. Most metals' empty p shells aren't projected on, so their neighbours' counts and shares take in part of that weight.", "The d shell of Er is wide enough to take in part of the neighbours' states, so its weight in the filled states can be too high.", "The remaining notes are on the crystal's structure and ground state.", "Er is calculated as trivalent, with its 4f electrons held in the core, so their moment and levels are left out. Its PAW file is pslibrary's, regenerated with an added f projector that was set by agreement with VASP.", "The gap in r²SCAN is usually too narrow, but the 4f levels that are left out, above all Pr's and Tb's, can really lie inside a wide gap, and make the real one narrower still.", "r²SCAN puts the magnetic metals Cr, Fe and Co too low in energy beside many of their compounds, so this crystal's energy above the hull may be too high."], "structure": {"cell": {"a": 7.368, "c": 12.926}, "sites": [["Er", "2c", "1/3", "2/3", 0.25], ["Co", "2a", 0, 0, 0], ["C", "12k", 0.119, 0.238, 0.0838], ["N", "12k", 0.1921, 0.3842, 0.1369]], "relaxed_in": "r²SCAN", "starting_structure": "a measured one from the Crystallography Open Database"}, "values": {"filled_shells": {"Er 5d": {"electrons_per_atom": 1.2, "centre_eV": -3.4, "lower_mark_eV": -5.3, "upper_mark_eV": -1.5}, "Co 3d": {"electrons_per_atom": 7.6, "centre_eV": -1.66, "lower_mark_eV": -4.8, "upper_mark_eV": -0.1}, "C 2p": {"electrons_per_atom": 2.4, "centre_eV": -2.75, "lower_mark_eV": -5.9, "upper_mark_eV": -1.1}, "N 2p": {"electrons_per_atom": 3.6, "centre_eV": -2.32, "lower_mark_eV": -4.9, "upper_mark_eV": -0.7}}, "shares_within_0.3_eV_of_the_valence_band_top_percent": {"Co 3d": 67, "N 2p": 29, "C 2p": 4, "the rest": 1}, "shares_within_0.3_eV_of_the_conduction_band_bottom_percent": {"Co 3d": 39, "C 2p": 17, "Er 5d": 7, "N 2p": 3, "the rest": 33}, "shares_of_the_highest_filled_state_percent": {"Co 3d": 65, "N 2p": 30, "C 2p": 5}, "shares_of_the_lowest_empty_state_percent": {"C 2p": 42, "Er 5d": 36, "N 2p": 11, "Co 3d": 9, "the rest": 2}}, "ground_state": {"method": "r²SCAN", "program": "our DFT code", "energy_above_hull_meV_per_atom": 234, "magnetic_order_without_4f_moments": "none"}, "run_times": {"this_property": ["Our DFT code, r²SCAN single point with density of states (28 atoms, 48 k-points, 405-point k-mesh for the density of states): 29 s on 16 vCPUs (AMD EPYC)."]}}